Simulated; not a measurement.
{"formula": "CuRu2O6", "space_group": "P4_2/mnm", "property": "magnetic ground state among collinear orders", "method": {"name": "r²SCAN+U (U = 3 eV on Cu)", "program": "dft", "known_error": "It can choose the wrong order, or give one to a crystal that really has none, and on three antiferromagnets of divalent Cu in our tests, r²SCAN with a U made the strongest coupling 1.3 to 1.9 times the measured one. Its competing phases and elements may have used one too. Put on one zero, their energies agreed within 0.13 meV per atom in nine of ten, but about one magnetic run in fifty ended in another state."}, "notes": ["The moments are spins alone, and a site's is that within a sphere whose radius is about 0.4 of its atom's shortest bond. That holds only a third to three quarters of a 4d or 5d ion's spin.", "A label such as O1 counts that element's sites, in the structure's order.", "The polarisation is averaged over about 0.1 eV."], "caution": "Some of these results are doubtful; see the notes after them.", "values": {"magnetic_order": "ferrimagnetic", "kind_of_order_is_decided_in_this_method": true, "net_moment_μB_per_formula_unit": 0.43, "magnetisation_T": 0.054, "site_moments_μB": {"Cu": [0.59, 0.54], "Ru": [0.67, -0.87], "O1": [0.11, -0.05], "O2": [0.05, 0.0]}, "spin_polarisation_at_fermi_level_percent": 26, "list_of_orders": [{"order": "the ground state's order (spins opposed in half of the Cu–Ru pairs at 3.05 Å, none of the Ru–Ru pairs at 3.08 Å, all at 3.52 Å and none of the Cu–Cu pairs at 5.58 Å)", "energy_meV_per_magnetic_atom": -14.4}, {"order": "spins opposed in none of the Cu–Ru pairs at 3.05 Å, none of the Ru–Ru pairs at 3.08 Å, all at 3.52 Å and all of the Cu–Cu pairs at 5.58 Å (0.6 μB on Ru)", "energy_meV_per_magnetic_atom": -10.8}, {"order": "spins opposed in half of the Cu–Ru pairs at 3.05 Å, all of the Ru–Ru pairs at 3.08 Å, all at 3.52 Å and none of the Cu–Cu pairs at 5.58 Å (0.6 μB on Ru)", "energy_meV_per_magnetic_atom": -9.3}, {"order": "spins opposed in all of the Cu–Ru pairs at 3.05 Å, none of the Ru–Ru pairs at 3.08 Å, all at 3.52 Å and all of the Cu–Cu pairs at 5.58 Å", "energy_meV_per_magnetic_atom": -4.5}, {"order": "parallel spins (no moment on Ru)", "energy_meV_per_magnetic_atom": 0}]}, "structure": {"cell": {"a": 4.506, "c": 9.156}, "sites": [["Cu", "2a", 0, 0, 0], ["Ru", "4e", 0, 0, 0.3323], ["O", "4f", 0.3067, 0.3067, 0], ["O", "8j", 0.2959, 0.2959, 0.3234]], "relaxed_in": "r²SCAN+U (U = 3 eV on Cu)", "starting_structure": "a guess, made by putting other elements into another crystal's structure, and relaxing or resizing it with learned potentials"}, "ground_state": {"method": "r²SCAN+U", "program": "dft", "energy_above_hull_meV_per_atom": 1}, "notes_on_the_results": {"notes": ["By their coarse meshes of k-points, the list's energies can be several meV off.", "Spins are opposed in half of the Cu–Ru pairs at 3.04 Å and in none of the Ru–Ru pairs at 3.07 Å.", "This is the lowest state found from 23 collinear starts. The list's distances and energies, per Cu or Ru atom, are from rougher runs with fewer k-points, on the structure relaxed from parallel spins. With the two compared states relaxed and with the full k-points, this state lies 22 meV per Cu or Ru atom below parallel spins. The list leaves out further states, from −7.9 up.", "In its magnetic order, a distortion strains the crystal by up to 0.3% and shifts atoms by up to 0.03 Å, which is averaged out in the structure that is given. Before that averaging, half of Cu has 6 O (2 at 1.97 and 4 at 2.05 Å) and half has 6 O (2 at 1.94 and 4 at 2.10 Å).", "The electrons with a U may settle in several states, and this is the lowest that a search found in this cell.", "The crystal comes out as a metal with its U, which suits insulators: a U favours moments, and an order of charges or orbitals that would open a gap can be missed.", "The ground state leaves out spin–orbit coupling, which is strong on Ru, and can change or remove the moments, and with them the order and any gap."]}}